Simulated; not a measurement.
{"formula": "CsKBaCdBi2", "space_group": "Pmc2_1", "property": "orbital make-up of the electronic states", "method": {"name": "r²SCAN+rVV10, with Löwdin's projections of the states", "program": "our DFT code", "known_error": "In our tests on 61 crystals, our DFT code and VASP agreed within 0.05 eV on a centre and 1 point on a share nine times in ten, but another choice of orbitals often changes a share by 10 to 60% of itself, and typically moves a centre by 0.1 eV, or by 0.3 for an early metal's d and 0.7 for a metal's p."}, "notes": ["Our DFT code projects the states on free atoms' orbitals, made orthogonal by Löwdin's method, and our own script averages over energy, so counts and shares are approximate.", "A shell's centre is the mean energy of the middle 80% of its filled states, over all its element's atoms, and its marks are the means around their 10% and 90% points. Its count includes its share of the bonds, so a formally empty shell has one too.", "In our tests against measurement (in arXiv:1505.05245 and arXiv:2007.11150), r²SCAN put the d states of Zn and Cd 1.6 to 3.2 eV too high.", "Energies are from the Fermi level, and states are counted down to −17 eV. A shell may have gaps between its marks, so its centre is a mean and needn't be a level. Weight in a distant band can pull a mark far out, and the centre too.", "Densities of states are of both spins, and are converged to about 5%, except beside narrow peaks and in dips. Those at the Fermi level are averaged over about 0.1 eV, so beside a steep edge they take in its tail.", "The empty d shells of Cs and K aren't projected on, though those of Ca, Sr and Ba are. So the other atoms' figures take in part of that weight, and can read up to about a fifth higher than they would beside one of those three.", "The rest of the states lies in shells that aren't named, such as most elements' outer s, or in no orbital, as between the atoms. Most metals' empty p shells aren't projected on, so their neighbours' counts and shares take in part of that weight.", "The empty d shell of Ba is projected on for the shares, and not for the counts.", "The d shell of Ba is wide enough to take in part of the neighbours' states, so its weight at the Fermi level can be too high.", "These states are calculated without spin–orbit coupling, which would split Ba 5p, Bi 6p and Cs 5p."], "caution": "The crystal's structure or ground state is in some doubt; see the notes after the results.", "values": {"filled_shells": {"Cs 5p": {"electrons_per_atom": 6.0, "centre_eV": -9.75, "lower_mark_eV": -10.4, "upper_mark_eV": -9.4}, "K 3p": {"electrons_per_atom": 6.0, "centre_eV": -15.65, "lower_mark_eV": -15.7, "upper_mark_eV": -15.6}, "Ba 5p": {"electrons_per_atom": 6.0, "centre_eV": -13.57, "lower_mark_eV": -13.7, "upper_mark_eV": -13.2}, "Cd 4d": {"electrons_per_atom": 10.0, "centre_eV": -8.69, "lower_mark_eV": -8.9, "upper_mark_eV": -8.5}, "Bi 6s": {"electrons_per_atom": 1.8, "centre_eV": -9.99, "lower_mark_eV": -10.5, "upper_mark_eV": -8.3}, "Bi 6p": {"electrons_per_atom": 4.7, "centre_eV": -1.2, "lower_mark_eV": -3.0, "upper_mark_eV": -0.5}}, "states_at_the_fermi_level_per_eV_per_atom": 0.008, "mean_states_per_eV_per_atom_in_ranges_from_the_fermi_level": {"−1.5 to 0 eV": 0.89, "−0.3 to 0 eV": 0.11, "0 to 0.3 eV": 0.003, "0 to 1.5 eV": 0.17}, "shares_at_the_fermi_level_percent": {"Bi 6p": 87, "Ba 5d": 5, "Cd 4d": 1, "the rest": 7}, "states_at_the_fermi_level_per_eV_per_atom_of_its_element": {"Ba 5d": 0.002, "Cd 4d": 0.0, "Bi 6s": 0.0, "Bi 6p": 0.021}}, "structure": {"cell": {"a": 5.22, "b": 10.832, "c": 8.604}, "sites": [["Cs", "2a", 0, 0.1478, 0], ["K", "2b", 0.5, 0.1261, 0.3335], ["Ba", "2a", 0, 0.4629, 0.328], ["Cd", "2b", 0.5, 0.3369, 0.6774], ["Bi", "2a", 0, 0.2058, 0.5838], ["Bi", "2b", 0.5, 0.3935, 0.0439]], "relaxed_in": "r²SCAN+rVV10", "starting_structure": "a calculated one from the Open Quantum Materials Database"}, "ground_state": {"method": "r²SCAN+rVV10", "program": "our DFT code", "energy_above_hull_meV_per_atom": 28, "magnetic_order": "none"}, "notes_on_the_results": {"notes": ["Within 1.5 eV of the Fermi level the density of states, per eV and atom and averaged over about 0.1 eV, is highest (1.40) at −1.10 eV. It stays above half of that from −1.48 to −0.43 eV. Within 1.5 eV of the Fermi level it is lowest (0.003) at +0.10 eV.", "The remaining notes are on the crystal's structure and ground state.", "The ground state's bands, in r²SCAN+rVV10, touch or overlap only slightly, and that functional can close a real gap."]}, "run_times": {"this_property": ["Our DFT code, r²SCAN+rVV10 single point with density of states, 2 runs (12 atoms, 112 k-points, 624-point k-mesh for the density of states): 2.7 to 2.8 min each on 16 vCPUs (Intel Xeon).", "Of these, the runs added for the analysis of the shells (methods run: r²SCAN+rVV10) used 45 vCPU-minutes.", "Of these, the runs added for the analysis of the Fermi level (methods run: r²SCAN+rVV10) used 43 vCPU-minutes.", "A calculation may also rest on runs that weren't added for it."]}}